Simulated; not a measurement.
{"formula": "Pr2Sm2O4Se3", "space_group": "Amm2", "property": "relaxed structure and formation energy", "method": {"name": "r²SCAN", "program": "our DFT code", "known_error": "On compounds of trivalent lanthanides with 4f in the core in our tests, it missed measured volumes by 1.5% and five formation enthalpies by 0.1 eV per atom on average. Its competing phases and elements may have used any of our builds. Put on one zero, their energies agreed within 0.13 meV per atom in nine of ten, but about one magnetic run in fifty ended in another state."}, "notes": ["A learned potential took the relaxation's first steps, and DFT finished it. No distortion of lower symmetry was looked for, except any that an order of spins or orbitals brings, so the crystal may be unstable against one.", "The hull is built from a list of measured and predicted phases of these elements, in the same method. Most of those were relaxed by a learned potential and then loosely by DFT, which in a few left the potential's cell as it was.", "A label such as Sm1 counts that element's sites, in the structure's order.", "The formation energy is relative to double hcp Pr, rhombohedral Sm, O₂ molecules and trigonal Se.", "Our list of phases has no other structure of this formula, so none was compared.", "Pr and Sm are calculated as trivalent, with their 4f electrons held in the core, so those moments and levels are left out. Their PAW files are pslibrary's, regenerated with an added f projector that was set by agreement with VASP.", "The gap in r²SCAN is typically 20 to 30% too narrow, by our tests."], "values": {"formation_energy_eV_per_atom": -3.031, "energy_above_hull_meV_per_atom": 0, "band_gap_eV": 1.77, "gap_is_direct": true, "least_direct_gap_eV": 1.77, "density_g_per_cm3": 6.69, "volume_Å3_per_atom": 19.92, "magnetic_order_without_4f_moments": "none", "dimensions_of_bonding": 3, "is_polar": true, "nearest_neighbours_Å": {"Sm–O": 2.27, "Pr–O": 2.38, "Se–Se": 2.46}, "neighbours": {"Pr": "4 O (3 at 2.38 and 1 at 2.42 Å) and 4 Se (2 at 3.17 and 2 at 3.30 Å)", "Sm1": "4 O (2 at 2.27 and 2 at 2.33 Å) and 2 Se at 3.14 Å [5 more Se at 4.03 to 4.07 Å]", "Sm2": "4 O (2 at 2.33 and 2 at 2.34 Å) and 4 Se at 3.13 Å", "O1, O2 and O3": "2 Sm at 2.27 to 2.34 Å and 2 Pr at 2.38 to 2.42 Å", "Se1": "2 Se at 3.07 Å, 2 Sm at 3.14 Å and 4 Pr at 3.30 Å", "Se2": "2 Se at 2.46 and 3.07 Å, 2 Sm at 3.13 Å and 2 Pr at 3.17 Å"}, "shortest_distances_of_other_pairs_Å": {"Pr–Sm": 3.68, "Pr–Pr": 4.0, "Sm–Sm": 4.0}, "lowest_mixture_of_other_formulas": [{"formula": "Pr4O4Se3", "space_group": "Amm2", "share_of_atoms": 0.5, "formation_energy_eV_per_atom": -2.986, "structure_is_from": "the Materials Project"}, {"formula": "Sm4O4Se3", "space_group": "Amm2", "share_of_atoms": 0.5, "formation_energy_eV_per_atom": -3.076, "structure_is_from": "the Materials Project"}], "energy_above_that_mixture_meV_per_atom": 0}, "structure": {"cell": {"a": 8.498, "b": 3.999, "c": 12.897}, "sites": [["Pr", "4c", 0.2371, 0, 0], ["Sm", "2a", 0, 0, 0.3183], ["Sm", "2b", 0.5, 0, 0.3342], ["O", "2a", 0, 0, 0.9019], ["O", "2b", 0.5, 0, 0.9288], ["O", "4c", 0.2444, 0, 0.4003], ["Se", "2a", 0, 0, 0.6305], ["Se", "4c", 0.355, 0, 0.6739]], "relaxed_in": "r²SCAN", "before_relaxation": {"source": "a calculated one from the Open Quantum Materials Database", "space_group": "Amm2", "cell": {"a": 8.456, "b": 3.999, "c": 12.895}, "sites": [["Pr", "4c", 0.2373, 0, 0], ["Sm", "2a", 0, 0, 0.3176], ["Sm", "2b", 0.5, 0, 0.3335], ["O", "2a", 0, 0, 0.9019], ["O", "2b", 0.5, 0, 0.929], ["O", "4c", 0.2444, 0, 0.4009], ["Se", "2a", 0, 0, 0.6308], ["Se", "4c", 0.352, 0, 0.674]]}}, "notes_on_the_results": {"notes": ["Through its 4 O and 4 Se, Pr shares faces with 3 Pr, edges with 6 Sm, and corners with 3 Pr and 4 Sm. Through its 4 O and 2 Se, Sm1 shares edges with 6 Pr and 2 Sm, and corners with 4 Pr and 2 Sm (Sm–O–Sm 132°). Through its 4 O and 4 Se, Sm2 shares faces with 2 Sm, edges with 6 Pr, and corners with 4 Pr and 2 Sm.", "Holding 4f in the core leaves false steps in formation energy from one lanthanide to the next. In our tests against measurement, and relative to La₂O₃, the sesquioxides in plain r²SCAN are bound too weakly by 0.4 eV for each Pr, 0.25 for Nd and 0.1 for Sm, and too strongly by up to 0.1 for Tb to Er and 0.2 for Tm. Gd's and Lu's, with 4f in the valence, are 0.15 and 0.2 too weak on that scale. The steps are smaller in alloys. The energy above the hull mostly cancels these steps. A frozen 4f shell overstates the lanthanides' contraction. In our r²SCAN tests against measured cells, insulators' volumes were typically 2% too large with Pr or Nd and 1 to 2% too small with Dy to Tm, against 0.5% too large with Y, La or Lu. Pr's filled 4f level can really lie above the anions' bands, and narrow the gap greatly. Pr₂O₃'s measured optical gap is 3.9 eV (quoted by Boust et al., arXiv:2110.00400), while in our test HSE06 gave 5.3 with Pr's 4f shell frozen. Sm's empty 4f level may really lie below the conduction band, and narrow the gap.", "No moments survive from a start with parallel spins.", "The band gap is direct, at the zone-boundary point k = (0.5, 0, 0). Here k is in the reciprocal axes of the conventional cell."]}, "run_times": {"relaxation_and_ground_state": ["The learned potential PET-OMat, first guess at the structure, which DFT may not use (11 atoms): 7 s on 4 vCPUs (AMD EPYC).", "Our DFT code, r²SCAN single point, 2 runs (11 atoms): 10 s (48 k-points, spin-polarised) and 13 s (240 k-points) on 4 vCPUs (AMD EPYC).", "Our DFT code, r²SCAN relaxation (11 atoms, 48 k-points, 6 steps): 11 s on 4 vCPUs (AMD EPYC).", "Our DFT code, r²SCAN single point with band energies, 3 runs (11 atoms, 48 k-points): from 7 s (bands at 14 k-points) to 13 s (bands at 81 k-points) on 4 vCPUs (AMD EPYC), summing to 28 s.", "Together these used 4.6 vCPU-minutes."]}}